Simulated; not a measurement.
{"formula": "CuInS2", "space_group": "I-42d", "property": "doping limits", "method": {"name": "r²SCAN supercells of the charged native defects, at one k-point, corrected for their size, and set against HSE06's band edges", "program": "VASP 6.6.1, with our DFT code for the band edges and the permittivity, and pydefect 0.10.1 for the correction", "known_error": "Where two crystals' limits differed by 0.75 eV or more, the one with the lower value had reached the higher measured carrier density in 26 of 26 p-type pairs, mostly against three oxides, and 36 of 47 n-type ones, and in wide gaps the limits can be too hopeful by 0.7 eV or more."}, "notes": ["A limit is the Fermi level at which the first of these native defects costs nothing, and says nothing of whether a dopant dissolves or is shallow.", "The remaining notes are on the crystal's structure and ground state.", "r²SCAN puts Cu's and Ag's filled d levels too high, so such a compound's gap is typically 0.6 to 1.1 eV too narrow, and can close."], "structure": {"cell": {"a": 5.522, "c": 11.131}, "sites": [["Cu", "4a", 0, 0, 0], ["In", "4b", 0, 0, 0.5], ["S", "8d", 0.2217, 0.25, 0.125]], "relaxed_in": "r²SCAN", "starting_structure": "a measured one from the Crystallography Open Database"}, "values": {"host_band_gap_eV": 1.19, "p_type_limit_above_valence_band_eV": -0.16, "n_type_limit_below_conduction_band_eV": -0.26, "growth_for_these_limits": "the best for each doping"}, "ground_state": {"method": "r²SCAN", "program": "our DFT code", "energy_above_hull_meV_per_atom": 0, "magnetic_order": "none"}, "notes_on_the_results": {"notes": ["The limits are from vacancies of Cu, In and S; interstitial Cu, In and S; the antisites S on Cu, S on In, Cu on S, In on S, In on Cu and Cu on In. Net charges are in brackets, with any spin. With its electrons paired, each is taken at its usual charges, or, if it has none, at growing charges of both signs, up to one that is too great for it, and beyond 4 only as far as its ions' full charges lead. Unpaired electrons are tried where one of those states has a level for them. A listed state needn't be the defect's stable one anywhere in the gap, and at a high charge may include carriers that the host traps beside it. The supercell has 48 atoms, and its images lie 10.4 Å apart. There, at one mean-value k-point, away from Γ, VASP relaxed 53 defect structures with PBEsol, and then, with r²SCAN, each defect's best at each charge that it held. A relaxation stops, often at its first step in the second functional, once it is predicted to gain under 4 meV more in the first or 8 meV in the second, and that gain is counted. One that runs out of steps may have up to 50 meV left. The size correction (after Kumagai and Oba) uses a static permittivity of 11.0 to 11.5 by axis, from our DFT code's perturbation theory with r²SCAN. That functional gives this crystal a direct gap of only 0.36 eV, so the permittivity is a rough one, from a coarse k-mesh that avoids the points of high symmetry.", "Aligned by the mean electrostatic potential, HSE06's valence-band top lies 0.69 eV below r²SCAN's, and its conduction-band bottom 0.13 eV above r²SCAN's, whose gap is 0.38 eV with the supercell's settings. The chemical potentials are bounded by the crystal's competing phases, calculated in our DFT code with r²SCAN at 0 K. Any lower form of its own formula is ignored.", "p-type limit: −0.16 eV, counted from the valence-band top into the gap, and so inside the band. Only with the Fermi level there would In on Cu (2+) cost nothing. By HSE06's edges that is too near the edge to tell whether p-type doping is hindered. This is in the growth that favours p-type doping most, with chemical potentials, counted from the elements at 0 K, of −0.59 eV for Cu, −1.86 eV for In and −0.05 eV for S, in equilibrium with solid Cu₂InS₃ from Alexandria and solid CuIn₅S₈ from the Materials Project. The limit depends on how stable solid Cu₂InS₃ really is, for which only a predicted structure was used.", "In that growth, with the Fermi level at the valence-band top, the formation energies, in the order in which the donors would pin it, are 0.31 eV for In on Cu (2+), 1.17 eV for interstitial Cu (+), 3.55 eV for interstitial In (3+), 1.65 eV for S on In (+), 5.05 eV for In on S (3+), 1.70 eV for In on Cu (+, spin 1/2), 3.65 eV for interstitial In (2+, spin 1/2), 1.97 eV for S on Cu (+), 4.23 eV for In on S (2+, spin 1/2), 2.83 eV for Cu on S (+), 3.78 eV for In on S (+) and 4.02 eV for interstitial In (+). Where a defect costs more at a greater charge, by these energies it never takes that charge with the Fermi level in the gap. In on Cu (2+) has 4 S at 2.49 Å, where Cu had 4 S at 2.31 Å.", "n-type limit: −0.26 eV, counted from the conduction-band bottom into the gap, and so inside the band. Only with the Fermi level there would the Cu vacancy (−) and Cu on In (2−) cost nothing. By HSE06's edges that is too near the edge to tell whether n-type doping is hindered. This is in the growth that favours n-type doping most, with chemical potentials, counted from the elements at 0 K, of 0.00 eV for Cu, −0.62 eV for In and −0.97 eV for S, in equilibrium with elemental Cu.", "In that growth, with the Fermi level at the conduction-band bottom, the formation energies, in the order in which the acceptors would pin it, are 0.26 eV for the Cu vacancy (−), 0.51 eV for Cu on In (2−), 0.45 eV for Cu on In (−, spin 1/2), 2.17 eV for the In vacancy (3−), 1.90 eV for the In vacancy (2−, spin 1/2), 2.26 eV for the S vacancy (2−), 3.69 eV for Cu on S (3−), 2.95 eV for Cu on S (2−, spin 1/2), 1.63 eV for the S vacancy (−, spin 1/2), 5.66 eV for In on S (3−), 3.84 eV for interstitial S (2−), 4.14 eV for In on S (2−, spin 1/2), 2.45 eV for Cu on S (−), 2.89 eV for In on S (−) and 3.55 eV for interstitial S (−, spin 1/2). Where a defect costs more at a greater charge, by these energies it never takes that charge with the Fermi level in the gap. Around the Cu vacancy (−), its 4 nearest S (at first 2.31 Å away) move by under 0.05 Å on average.", "The S vacancy (2+), the S vacancy (+), S on Cu (3+), S on Cu (2+), S on In (3+), S on In (2+), Cu on S (3+), Cu on S (2+), In on S (5+) and In on S (4+) are left out, since each doesn't hold that charge here, and takes electrons from the valence band or from distant atoms. Whether a defect holds a charge was tested only in PBEsol or r²SCAN, so a state that is left out might be held with the Fermi level between r²SCAN's band edge and HSE06's. The p-type limit lies beyond r²SCAN's own band edge, so such a state could pin the Fermi level sooner. A hole or an electron in a wide orbital that is made of a band's own states is taken to move with that band's edge from r²SCAN to HSE06. The formation energies above include that change, which is 1.37 eV for In on S (3+), 0.69 eV for In on S (2+, spin 1/2), 0.26 eV for In on S (3−) and 0.13 eV for In on S (2−, spin 1/2)."]}, "run_times": {"this_property": ["Our DFT code, r²SCAN single point (8 atoms, 75 k-points): 6 s on 4 vCPUs (AMD EPYC).", "Our DFT code, HSE06 single point (8 atoms, 5×5×5 k-mesh): 32 s on 16 vCPUs (AMD EPYC).", "Our DFT code, r²SCAN single point with band energies (8 atoms, 147 k-points, bands at 4 k-points): 9 s on 4 vCPUs (AMD EPYC).", "Our DFT code, r²SCAN DFPT permittivity and Born charges with their ground state (8 atoms, 75 k-points): 8.7 min on 4 vCPUs (AMD EPYC).", "Our DFT code, r²SCAN DFPT Γ-point phonons with their ground state (8 atoms, 75 k-points): 4.8 min on 16 vCPUs (AMD EPYC).", "pydefect, finite-size charge corrections, 80 runs: 2 to 3 s each on 4 vCPUs, summing to 2.8 min.", "Its runs, timed or not, include those on the perfect crystal, and any on an element, but not those behind its hull of competing phases."]}}